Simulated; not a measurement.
{"formula": "ScFe4Si2", "space_group": "Pnnm", "property": "electric field gradients and quadrupole couplings", "method": {"name": "r²SCAN", "program": "dft", "known_error": "In our tests on 74 crystals, none a known magnet or with a U, 83 quadrupole couplings lay typically 10% from the measured ones, but small ones can be far off, and in four salts with nearly degenerate d orbitals Fe's Mössbauer splittings were mostly 1.6 to 3 times too large."}, "notes": ["The gradients are for atoms at rest. Vzz is the tensor's principal value of largest size. A coupling is the size of eQVzz/h, for the isotope's tabulated quadrupole moment Q (Stone, IAEA, INDC(NDS)-0833, 2021). A site's number counts its element's sites in the structure's order.", "The gradients are those of the magnetic state, whose order, uneven filling of the orbitals or slight distortion can give a site a gradient or an asymmetry that the structure's symmetry forbids. Where it makes a site's atoms differ, the largest is given. An NQR line leaves out the hyperfine field of that order, which would split it.", "The remaining notes are on the crystal's structure and ground state.", "r²SCAN puts the magnetic metals Cr, Fe and Co too low in energy beside many of their compounds, so one that has been made can seem unstable, most of all where that element is among its competing phases.", "r²SCAN can give a metal moments that are too large, or that the real one lacks, and can choose the wrong order."], "caution": "Some of these results are doubtful; see the notes after them.", "values": {"sites": {"Sc": {"Vzz_1e21_V_per_m2": 1.49, "asymmetry": 0.99, "isotope": "45Sc", "quadrupole_coupling_size_MHz": 7.91, "highest_NQR_line_MHz": 1.52}, "Fe1": {"Vzz_1e21_V_per_m2": 2.23, "asymmetry": 0.95}, "Fe2": {"Vzz_1e21_V_per_m2": 2.94, "asymmetry": 0.24}, "Si": {"Vzz_1e21_V_per_m2": 2.58, "asymmetry": 0.18}}}, "structure": {"cell": {"a": 6.451, "b": 7.336, "c": 3.899}, "sites": [["Sc", "2a", 0, 0, 0], ["Fe", "4g", 0.1512, 0.3887, 0], ["Fe", "4g", 0.423, 0.151, 0], ["Si", "4g", 0.2641, 0.697, 0]], "relaxed_in": "r²SCAN", "starting_structure": "a calculated one from the Materials Project"}, "ground_state": {"method": "r²SCAN", "program": "dft", "energy_above_hull_meV_per_atom": 21, "magnetic_order": "antiferromagnetic"}, "notes_on_the_results": {"notes": ["At Fe1, Fe2 and Si, a coarser mesh of k-points may change the gradient by up to a quarter, or by 0.04 × 10²¹ V/m² where it is small.", "Where the asymmetry is near 1, Vzz's sign and axis say little.", "The remaining notes are on the crystal's structure and ground state.", "The crystal's relaxation began in space group P4_2/mnm with 14 atoms in the primitive cell, and didn't keep that symmetry."]}, "run_times": {"this_property": ["r²SCAN single point with electric field gradients, 2 runs (14 atoms, spin-polarised): 58 s (480 k-points) and 94 s (1,008 k-points) on 16 vCPUs (AMD EPYC)."]}}